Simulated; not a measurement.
{"formula": "Hf2BC", "space_group": "Cmcm", "property": "relaxed structure and formation energy", "method": {"name": "r²SCAN", "program": "dft", "known_error": "On alloys and other crystals with few anions or none in our tests, it missed measured formation enthalpies by 0.05 eV per atom and volumes by 1.5% on average. Its competing phases and elements may have used any of our builds. Put on one zero, their energies agreed within 0.13 meV per atom in nine of ten, but about one magnetic run in fifty ended in another state."}, "notes": ["A learned potential took the relaxation's first steps, and DFT finished it. No distortion of lower symmetry was looked for, except any that an order of spins or orbitals brings, so the crystal may be unstable against one.", "The values with spin–orbit coupling rest on a further run, with no atom moved. All the others leave it out.", "The hull is built from a list of measured and predicted phases of these elements, in the same method. Most of those were relaxed by a learned potential and then loosely by DFT, which in a few left the potential's cell as it was.", "In our tests the cohesive energies of 22 transition metals missed by 0.4 eV per atom on average, and a compound carries its elements' errors in proportion.", "The states at the Fermi level are averaged over about 0.1 eV.", "A label such as Hf1 counts that element's sites, in the structure's order.", "Our list of phases has no other structure of this formula, so none was compared."], "values": {"formation_energy_eV_per_atom": -0.937, "energy_above_hull_meV_per_atom": 45, "cohesive_energy_eV_per_atom": 7.57, "band_gap_eV": 0.0, "states_at_fermi_level_per_eV_per_atom": 0.27, "unenhanced_sommerfeld_coefficient_mJ_per_K2_per_mol_of_atoms": 0.64, "density_g_per_cm3": 12.28, "volume_Å3_per_atom": 12.84, "magnetic_order": "none", "formation_energy_with_spin_orbit_eV_per_atom": -0.939, "band_gap_with_spin_orbit_eV": 0.0, "states_at_fermi_level_with_spin_orbit_per_eV_per_atom": 0.28, "dimensions_of_bonding": 3, "is_polar": false, "nearest_neighbours_Å": {"B–B": 1.9, "Hf–C": 2.23}, "neighbours": {"Hf1": "1 C at 2.23 Å, 6 B at 2.48 Å and 10 Hf at 3.09 to 3.38 Å", "Hf2": "5 C (1 at 2.25 and 4 at 2.34 Å), 1 B at 3.11 Å and 12 Hf at 3.21 to 3.38 Å", "B": "2 B at 1.90 Å (117° apart) and 6 Hf at 2.48 Å", "C": "6 Hf (1 at 2.23, 1 at 2.25 and 4 at 2.34 Å)"}, "lowest_mixture_of_other_formulas": [{"formula": "Hf3C2", "space_group": "Fddd", "share_of_atoms": 0.625, "formation_energy_eV_per_atom": -0.929, "structure_is_from": "Alexandria"}, {"formula": "HfB2", "space_group": "P6/mmm", "share_of_atoms": 0.375, "formation_energy_eV_per_atom": -1.07, "structure_is_from": "the Materials Project"}], "energy_above_that_mixture_meV_per_atom": 45}, "structure": {"cell": {"a": 3.38, "b": 18.81, "c": 3.232}, "sites": [["Hf", "4c", 0, 0.07, 0.25], ["Hf", "4c", 0, 0.3085, 0.25], ["B", "4c", 0, 0.4736, 0.25], ["C", "4c", 0, 0.1888, 0.25]], "relaxed_in": "r²SCAN", "before_relaxation": {"source": "a calculated one from the Alexandria database", "space_group": "Cmcm", "cell": {"a": 3.385, "b": 18.91, "c": 3.238}, "sites": [["Hf", "4c", 0, 0.0701, 0.25], ["Hf", "4c", 0, 0.3084, 0.25], ["B", "4c", 0, 0.4742, 0.25], ["C", "4c", 0, 0.189, 0.25]]}}, "notes_on_the_results": {"notes": ["Through its 1 C, Hf1 shares corners with 5 Hf (Hf–C–Hf 91 to 180°). Through its 5 C, Hf2 shares edges with 8 Hf, and corners with 9 Hf (Hf–C–Hf 91 to 180°). That count leaves out B.", "The formation energy is relative to hcp Hf, α-rhombohedral B and graphite.", "No lower state came from starting with parallel spins."]}, "run_times": {"relaxation_and_ground_state": ["The learned potential PET-MAD, first guess at the structure, which DFT may not use (8 atoms): 13 s on 4 vCPUs (AMD EPYC).", "r²SCAN single point, 5 runs (8 atoms): from 9 s (324 k-points, light settings) to 19 s (880 k-points) on 4 vCPUs (AMD EPYC), summing to 71 s.", "r²SCAN relaxation, 2 runs (8 atoms): 11 s (384 k-points, 6 steps) and 13 s (880 k-points, 4 steps) on 16 vCPUs (AMD EPYC).", "r²SCAN single point with band energies (8 atoms, 480 k-points, bands at 347 k-points): 12 s on 16 vCPUs (AMD EPYC).", "r²SCAN single point with density of states (8 atoms, 243 k-points, 1,944-point k-mesh for the density of states): 8 s on 16 vCPUs (AMD EPYC).", "r²SCAN+SOC single point with density of states (8 atoms, 243 k-points, 1,944-point k-mesh for the density of states): 29 s on 16 vCPUs (AMD EPYC).", "Together these used 25 vCPU-minutes."]}}